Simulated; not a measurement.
{"series": "Loss of H from PHZ2 as a radical, in the gas", "what_changes": "the ligand Z, which stays", "about": "These values are gathered from the members' own records, and the series may have further members that aren't given here. A pair of members is compared in the methods that have both. The methods disagree on it if two put it in opposite orders, each by more than any stated margin, and it's otherwise too close to tell if one is within that margin. Signs are counted likewise. A percentage is null where the mean size is within the margin. Agreement between methods doesn't show that they're right.", "quantities": [{"quantity": "the reaction's enthalpy at 298 K, in kJ/mol", "methods_and_checks": ["Single points, in Gaussian bases, on PBE0-D3(BJ) structures, with shared vibrational and spin–orbit terms. CCSD(T) is in a triple-zeta basis, with MP2's correction to quadruple zeta. A member may never have been made. The check that follows covers only the members that are marked as within it. On 36 measured main-group bond enthalpies (nearly all to H, halogens or alkyls, and none of them to Ga or In), ωB97M-V is off by a mean of 10 kJ/mol (3.1%), and passes the marks that were set beforehand."], "members": [{"member": "PH3 (Z = H)", "note": "It's within the check.", "ωB97M-V": 346.8, "PBE0-D3(BJ)": 332.5, "r²SCAN-D4": 332.3, "ωB97M(2)": 346.1, "CCSD(T)": 342.1}, {"member": "PHMe2 (Z = Me)", "note": "It's within the check.", "ωB97M-V": 336.0, "PBE0-D3(BJ)": 320.0, "r²SCAN-D4": 319.2, "ωB97M(2)": 336.5, "CCSD(T)": 333.8}, {"member": "PHCl2 (Z = Cl)", "note": "It's within the check.", "ωB97M-V": 304.2, "PBE0-D3(BJ)": 288.3, "r²SCAN-D4": 287.1, "ωB97M(2)": 304.3, "CCSD(T)": 303.1}], "agreement": {"margin": 4.0, "all methods": {"on_each_member's_sign": {"agree": 3, "disagree": 0}, "on_each_pair's_order": {"agree": 3, "disagree": 0}}, "PBE0-D3(BJ) against ωB97M-V": {"on_each_member's_sign": {"agree": 3, "disagree": 0}, "on_each_pair's_order": {"agree": 3, "disagree": 0}, "mean_difference": -15.4, "mean_absolute_difference_as_percent_of_the_mean_size": 4.7, "mean_absolute_difference_in_changes_between_members_as_percent_of_their_mean_size": 4.0}, "r²SCAN-D4 against ωB97M-V": {"on_each_member's_sign": {"agree": 3, "disagree": 0}, "on_each_pair's_order": {"agree": 3, "disagree": 0}, "mean_difference": -16.1, "mean_absolute_difference_as_percent_of_the_mean_size": 4.9, "mean_absolute_difference_in_changes_between_members_as_percent_of_their_mean_size": 6.1}, "ωB97M(2) against ωB97M-V": {"on_each_member's_sign": {"agree": 3, "disagree": 0}, "on_each_pair's_order": {"agree": 3, "disagree": 0}, "mean_difference": -0.0333, "mean_absolute_difference_as_percent_of_the_mean_size": 0.1, "mean_absolute_difference_in_changes_between_members_as_percent_of_their_mean_size": 2.8}, "CCSD(T) against ωB97M-V": {"on_each_member's_sign": {"agree": 3, "disagree": 0}, "on_each_pair's_order": {"agree": 3, "disagree": 0}, "mean_difference": -2.67, "mean_absolute_difference_as_percent_of_the_mean_size": 0.8, "mean_absolute_difference_in_changes_between_members_as_percent_of_their_mean_size": 8.5}}}, {"quantity": "the length of the bond that breaks, in Å", "methods_and_checks": ["Relaxed in PBE0-D3(BJ), in the DFT code. On 33 measured gas-phase bond lengths, PBE0-D3(BJ) is off by a mean of 0.009 Å (0.5%), and passes the marks that were set beforehand."], "members": [{"member": "PH3 (Z = H)", "PBE0-D3(BJ)": 1.419}, {"member": "PHMe2 (Z = Me)", "PBE0-D3(BJ)": 1.421}, {"member": "PHCl2 (Z = Cl)", "PBE0-D3(BJ)": 1.421}]}]}